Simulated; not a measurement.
{"formula": "Ti6MnIn2", "space_group": "P-62m", "property": "relaxed structure and formation energy", "method": {"name": "r²SCAN", "program": "dft", "known_error": "On magnetic metals in our tests, it missed measured formation enthalpies by 0.08 eV per atom and volumes by 2% on average. Its competing phases and elements may have used any of our builds. Put on one zero, their energies agreed within 0.13 meV per atom in nine of ten, but about one magnetic run in fifty ended in another state."}, "notes": ["In our tests the cohesive energies of 22 transition metals missed by 0.4 eV per atom on average, and a compound carries its elements' errors in proportion.", "The states at the Fermi level are averaged over about 0.1 eV.", "A label such as Ti1 counts that element's sites, in the structure's order.", "Our list of phases has no other structure of this formula, so none was compared.", "A non-collinear magnetic order, of which none was calculated, may be lower.", "r²SCAN can give a metal moments that are too large, or that the real one lacks, and can choose the wrong order."], "caution": "Some of these results are doubtful; see the notes after them.", "structure": {"cell": {"a": 7.715, "c": 3.139}, "sites": [["Ti", "3f", 0.3573, 0, 0], ["Ti", "3g", 0.7477, 0, 0.5], ["Mn", "1a", 0, 0, 0], ["In", "2d", "1/3", "2/3", 0.5]], "relaxed_in": "r²SCAN", "before_relaxation": {"source": "a guess, made by putting other elements into a known structure and scaling its cell", "space_group": "P-62m", "cell": {"a": 7.574, "c": 3.192}, "sites": [["Ti", "3f", 0.387, 0, 0], ["Ti", "3g", 0.7647, 0, 0.5], ["Mn", "1a", 0, 0, 0], ["In", "2d", "1/3", "2/3", 0.5]]}}, "values": {"formation_energy_eV_per_atom": -0.149, "energy_above_hull_meV_per_atom": 55, "cohesive_energy_eV_per_atom": 4.16, "band_gap_eV": 0.0, "states_at_fermi_level_per_eV_per_atom": 0.34, "unenhanced_sommerfeld_coefficient_mJ_per_K2_per_mol_of_atoms": 0.79, "density_g_per_cm3": 5.87, "volume_Å3_per_atom": 17.98, "magnetic_order": "antiferromagnetic", "kind_of_order_is_decided_in_this_method": true, "net_moment_μB_per_formula_unit": 0.0, "dimensions_of_bonding": 3, "is_polar": false, "nearest_neighbours_Å": {"Ti–Mn": 2.5, "Ti–In": 2.93}, "neighbours": {"Ti1": "1 Mn at 2.76 Å, 8 Ti (4 at 2.91, 2 at 3.14 and 2 at 3.40 Å) and 4 In at 2.94 Å", "Ti2": "2 Mn at 2.50 Å (78° apart), 10 Ti at 2.91 to 3.40 Å and 2 In at 2.93 Å", "Mn": "9 Ti (6 at 2.50 and 3 at 2.76 Å)", "In": "9 Ti (3 at 2.93 and 6 at 2.94 Å) and 2 In at 3.14 Å"}, "shortest_distances_of_other_pairs_Å": {"Mn–Mn": 3.14}, "lowest_mixture_of_other_formulas": [{"formula": "Ti3In", "space_group": "I4/mmm", "share_of_atoms": 0.444, "formation_energy_eV_per_atom": -0.197, "structure_is_from": "the Materials Project"}, {"formula": "Ti2MnIn", "space_group": "F-43m", "share_of_atoms": 0.444, "formation_energy_eV_per_atom": -0.263, "structure_is_from": "the Materials Project"}, {"formula": "Ti", "share_of_atoms": 0.111}], "energy_above_that_mixture_meV_per_atom": 55}, "notes_on_the_results": {"notes": ["DFT reaches this structure both by itself and after a learned potential has taken the relaxation's first steps. No distortion of lower symmetry was looked for, except any that an order of spins or orbitals brings, so the crystal may be unstable against one.", "The hull is built from a list of measured and predicted phases of these elements, in the same method. Most of those were relaxed by a learned potential and then loosely by DFT, which in a few left the potential's cell as it was. Where a further search of such a phase's structure and magnetic order ended lower and lowers the hull, that result counts.", "The formation energy is relative to ω-Ti (lower in r²SCAN than its usual form), antiferromagnetic δ-Mn (lower in r²SCAN than its usual form) and tetragonal In.", "In its magnetic order, a distortion strains the crystal by up to 0.3% and shifts atoms by up to 0.02 Å, which is averaged out in the structure that is given."]}, "run_times": {"relaxation_and_ground_state": ["The learned potential PET-OMat, first guess at the structure, which DFT may not use (9 atoms): 11 s on 4 vCPUs (AMD EPYC).", "r²SCAN single point, 13 runs (9 atoms): from 14 s (325 k-points, light settings) to 74 s (784 k-points, spin-polarised) on 4 vCPUs (AMD EPYC), summing to 9.6 min.", "r²SCAN single point, 11 runs (spin-polarised): from 17 s (18 atoms, 150 k-points, light settings) to 3.4 min (36 atoms, 192 k-points, light settings) on 16 vCPUs (AMD EPYC), summing to 9.5 min.", "r²SCAN relaxation, 5 runs (spin-polarised): from 23 s (9 atoms, 275 k-points, 7 steps) to 81 s (18 atoms, 135 k-points, 6 steps) on 16 vCPUs (AMD EPYC), summing to 4.0 min.", "r²SCAN relaxation (9 atoms, 144 k-points, spin-polarised, 5 steps): 35 s on 4 vCPUs (AMD EPYC).", "r²SCAN single point, 3 runs (9 atoms, spin-polarised, light settings): from 2.2 min (325 k-points) to 6.0 min (432 k-points) on 4 vCPUs (AMD EPYC), summing to 13 min.", "r²SCAN single point with band energies (18 atoms, 300 k-points, bands at 132 k-points, spin-polarised): 2.1 min on 16 vCPUs (AMD EPYC).", "Together these used 5.7 vCPU-hours."]}}